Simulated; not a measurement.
{"step": "Ru(tmm)(CO)3* → Ru(CH2C(CH)CH2)(CO)3* + H*", "covered_by": "H*, 20 in the cell, or 11.8 a nm²", "abbreviations": {"tmm": "trimethylenemethane, C4H6"}, "face": "Ru(10-15)", "about": "Part of a network of reactions for the thermal atomic layer deposition of Ru on itself. The slab was cut from the crystal at rev-vdW-DF2's lattice (a = 2.711, c = 4.276 Å), and is 7.2 Å thick, with its lowest 50% of atoms held. It has narrow (0001) terraces, between steps of both close-packed sorts. In rev-vdW-DF2's tests of this slab with Cl, CO and an adatom, a finer k-mesh than the energies' moved an energy of adsorption by up to 0.01 eV (0.6%), a wider cell (where the site was the same) by 0.01 eV (0.6%), and more held layers by 0.13 eV (7.0%), where the percentages are of those energies' mean size.", "method": "Plane-wave PAW DFT in our DFT code. rev-vdW-DF2 made the structures and vibrations, from starts that learned potentials proposed, and r²SCAN+rVV10, optB88-vdW and RPBE are single points on those structures. optB88-vdW is close kin to rev-vdW-DF2, so their agreement shows little. RPBE has no dispersion, so it binds large fragments too weakly, to the slab and to each other. A star marks what is adsorbed. Energies are electronic, with no zero-point energy unless they say so. PET-MAD ran with D3 dispersion. The slab is Ru100, with its lowest 50 atoms held, in a cell of 1.69 nm² by 25 Å, with a dipole correction. Its k-mesh is 2×2 shifted for structures and 2×2 shifted for energies, which are extrapolated from a Gaussian smearing of 0.2 eV. Each energy had a search for lower electronic states. rev-vdW-DF2's also tested for a magnet, and the other methods have spin only where it found one. In a bond or a structure the slab's atoms are marked (s) and the layer's (l), and z is from the slab's highest atom under the layer alone. Atoms count as bonded within 1.22 times the sum of their covalent radii plus 0.1 Å, and hollows of different stacking aren't told apart. Wavenumbers are with the slab held still, so by the reduced mass the stretch of a bond to one of its atoms is too low, by up to about half where that atom is much the lighter. The layer is held still too, so the stretch of a heavy atom's bond to one of its light atoms can be several times too low. The layer's copies are spectators, and whatever the equation names is added to them. Every structure has that same count, which stay whole on the slab but are arranged anew, and its energy is taken against the layer alone, as its own search arranged it, which needn't be the lowest way. What is added can squeeze the spectators into the rest of a small cell, which can cost more than on a wide face at this coverage. Only a metal atom that is added, bare or in a complex, may bond to spectators, and not if one of its ligands is their like. Any other bond to one counts as another species, and so as another step. Whether such a layer would form, or last at a process's temperature, isn't tested here. Each reactant and product is at its lowest found, in a cell of its own with the whole layer. But Ru(tmm)(CO)3* was sought by landing the free molecule, so a lower form may lie behind a barrier. A path may pass through such a form, and the values still count from the given one.", "the_layer_alone_in_rev-vdW-DF2": {"copies_by_their_bonds": {"H to 3 Ru": 10, "H to 2 Ru": 10}}, "search": "The learned potential PET-MAD began 18 scans and 40 guesses with the bonds half made, tried tops in 80 further arrangements of the spectators, and refined the lowest. Another search began from a low pose of Ru(tmm)(CO)3* that DFT had relaxed. DFT tried only the lowest few paths, and a lower one may exist. Moves between sites, of the spectators too, are taken to be faster than the step.", "known_errors": ["Against 15 barriers of small molecules on Ru, Rh, Ir and NiAl, derived from measurements (three are those of functionals that match molecular beams, one of them RPBE), the mean absolute error was 0.41 eV (46% of the mean size) in rev-vdW-DF2, 0.50 (55%) in r²SCAN+rVV10, 0.35 (39%) in optB88-vdW and 0.16 (18%) in RPBE. On average rev-vdW-DF2 put the 7 from the gas 0.56 eV (77%) too low, the 5 splittings on the surface 0.29 eV (31%) too low and the 3 recombinations 0.28 eV (22%) too high. In rev-vdW-DF2, 29 differences between them of over 0.2 eV (0.87 on average) were 58% off, and 86% had the right sign. So rev-vdW-DF2 missed our pass mark (0.2 eV and 25%, with differences under 50% off and 85% right in sign). RPBE met it. Trends between faces are barely tested. No measured case had a halogen, a precursor or a large ligand, or was on Mo or a silicide.", "In all 26 whole reactions that were checked against tabulated enthalpies (of metal halides, carbonyls and RuO₄), all four methods put the way from the gaseous precursor to the film too far uphill, by a mean 1.6 to 1.9 eV a molecule (47% to 57% of the mean size). Their spread doesn't show this error, and how it's shared among the steps is unknown.", "That check is of clean faces. Among spectators only two values were checked, water's binding among O on Ru and CO's barrier to burning among O on Rh (with 0.44 of a layer, against the measured 0.5), and the mean absolute error was 0.18 eV (20% of the mean size) in rev-vdW-DF2, 0.33 (37%) in r²SCAN+rVV10, 0.18 (21%) in optB88-vdW and 0.27 (30%) in RPBE. These are too few for a pass.", "A lower arrangement may exist. A fragment that is no step's reactant has seldom had such a start.", "Of 161 random states and tops on covered faces, a search twice as long from another seed found one lower by over 0.1 eV for 29 (18%), by 1.12 eV at most, and only a higher one for 25. It found one for 1 of the 2 that had none.", "In 14 random cases with no spin in the narrower cells, VASP's r²SCAN+rVV10 gave the saddles' heights over their two ends within 0.008 eV of this program's on average (1.0% of their mean size), and 0.04 eV at worst."], "outcome": "The top is a saddle that was converged on DFT's forces, with a negative curvature along its mode. DFT relaxations from its two sides gave the structures before and after it. Those could stop at 0.05 eV/Å, so either may be a shelf and no true minimum.", "top_above_the_reactants_eV": {"covered": {"rev-vdW-DF2": 1.07, "r²SCAN+rVV10": 1.14, "optB88-vdW": 1.17, "RPBE": 1.08, "range": "0.10 eV, 9% of their mean size (0.10 eV without RPBE)"}, "clean": {"r²SCAN+rVV10": 0.73, "optB88-vdW": 0.83, "RPBE": 0.84}}, "top_above_the_free_molecule_eV": {"covered": {"rev-vdW-DF2": -2.41, "r²SCAN+rVV10": -2.99, "optB88-vdW": -1.92, "RPBE": 0.71, "range": "3.70 eV, 184% of their mean size (1.07 eV without RPBE)", "signs": "differ, but only by RPBE's"}, "clean": {"rev-vdW-DF2": -4.06, "r²SCAN+rVV10": -4.7, "optB88-vdW": -3.76, "RPBE": -1.39}}, "rise_of_the_top_from_the_clean_face_eV": {"r²SCAN+rVV10": 1.71, "optB88-vdW": 1.83, "RPBE": 2.1, "signs": "agree"}, "entrance": "PET-MAD pressed the molecule through the layer onto the slab and lifted it off in several ways, and DFT relaxed only the highest point of the lowest one or two, with the height of its centre held and springs that keep its bonds from stretching far, which can raise it. A point whose layer then moved by over 0.8 Å is passed over, so the easiest way in may be lower. It lay 3.9 Å from the slab, and at -0.35 eV against the free molecule in rev-vdW-DF2. So no clear barrier over the gas was seen, but the potential may hide one further in.", "rates": {"about": "By transition-state theory, at kT/h over the highest in free energy of the top and the two sides, with no tunnelling, diffusion or count of equivalent paths. Where two fragments meet, a constant is per site, and is to be multiplied by both coverages. The adsorbate's atoms vibrate harmonically on a rigid slab, with imaginary modes and those under 50 cm⁻¹ raised to that, which understates the entropy of what is loosely bound. They leave out the layer's own vibrations and the entropy of its arrangements. The products apart have no energy here, so no rise to them is counted.", "°C": [200, 300, 400], "forward": {"rev-vdW-DF2_zero_point_change_to_the_top_eV": -0.15, "rev-vdW-DF2_prefactor_over_the_top_at_300_°C_per_s": "4.3e+12", "log10_rate_constant_per_s": {"rev-vdW-DF2": [2.8, 4.6, 5.8], "r²SCAN+rVV10": [2.1, 4.0, 5.3], "optB88-vdW": [1.8, 3.7, 5.1], "RPBE": [2.7, 4.5, 5.8], "range": [1.0, 0.9, 0.7], "range_without_RPBE": [1.0, 0.9, 0.7]}}, "from_the_gas": {"about": "Of an ideal gas that is trapped at every collision, and then either leaves or takes this step, on 15 sites a nm². It assumes a free way to where the path begins, which may be a ready hole in the layer, so the real chance may be orders of magnitude lower.", "collisions_per_site_and_s_at_10_Pa": [5200.0, 4700.0, 4400.0], "log10_chance_per_collision_if_the_way_in_is_free": {"rev-vdW-DF2": [0.0, 0.0, 0.0], "r²SCAN+rVV10": [0.0, 0.0, 0.0], "optB88-vdW": [0.0, 0.0, 0.0], "RPBE": [-12.7, -11.6, -10.7], "range": [12.7, 11.6, 10.7], "range_without_RPBE": [0.0, 0.0, 0.0]}}}, "in_rev-vdW-DF2": {"apart": {"Ru(tmm)(CO)3*": "Ru to 5 Ru; C to 1 Ru (×2); C to 2 Ru; O to 1 Ru; C to 4 Ru", "H*": "H to 2 Ru"}, "along_the_path": {"before": {"eV_against_the_top_on_the_structures_mesh": -0.94, "parting_C9–H10_Å": 1.1, "bonded": "Ru to 5 Ru; C to 1 Ru (×2); C to 2 Ru; O to 2 Ru"}, "top": {"eV_against_the_top_on_the_structures_mesh": 0.0, "parting_C9–H10_Å": 1.63, "bonded": "Ru to 5 Ru; C to 1 Ru (×3); C to 3 Ru; H to 1 Ru; C to 2 Ru; O to 2 Ru"}, "after": {"eV_against_the_top_on_the_structures_mesh": -0.32, "parting_C9–H10_Å": 2.58, "bonded": "Ru to 5 Ru; C to 1 Ru (×3); C to 3 Ru; H to 2 Ru; C to 2 Ru; O to 2 Ru"}}, "at_the_top": {"bonds_to_the_slab_Å": {"Ru1–Ru(s)": [2.63, 2.73, 2.75, 2.82, 2.82], "C5–Ru(s)": [2.18], "C6–Ru(s)": [2.27], "C9–Ru(s)": [2.05, 2.2, 2.44], "H10–Ru(s)": [1.66], "C12–Ru(s)": [2.1], "C16–Ru(s)": [2.06, 2.09], "O17–Ru(s)": [2.2, 2.28]}, "own_bonds_Å": {"Ru1–C2": 2.21, "C2–C5": 1.47, "C5–C6": 1.43, "C5–C9": 1.47, "Ru1–C12": 2.07, "C12–O13": 1.18, "Ru1–C14": 1.9, "C14–O15": 1.16, "Ru1–C16": 2.1, "C16–O17": 1.3}, "bader_charge_e": -1.23, "bader_charges_e": {"Ru1": 0.52, "C2": -0.11, "C5": -0.05, "C6": -0.14, "C9": -0.34, "C12": 0.74, "O13": -1.1, "C14": 0.91, "O15": -1.11, "C16": 0.27, "O17": -1.05}, "work_function_eV": {"the_layer_alone": 5.53, "with_it": 5.18}, "wavenumbers_cm-1": "799i 54 91 98 117 131 156 178 191 203 227 230 282 301 315 352 381 384 394 412 419 440 468 477 488 502 570 594 616 737 764 823 864 899 970 1018 1043 1096 1179 1275 1303 1428 1432 1774 1817 1959 2807 3004 3010 3070 3096", "to_the_nearest_spectators_Å": ["H11–H(l) 2.52", "C12–H(l) 2.66", "O17–H(l) 2.68"], "structure_Å": "Ru1 0.00 0.00 0.80; C2 1.19 0.31 2.64; H3 0.72 1.11 3.23; H4 1.25 -0.62 3.23; C5 2.48 0.68 2.04; C6 3.58 -0.22 1.98; H7 3.50 -1.19 2.49; H8 4.60 0.19 1.93; C9 2.66 1.87 1.20; H10 1.63 3.10 1.44; H11 3.61 2.42 1.38; C12 -0.48 1.96 1.27; O13 -1.15 2.54 2.05; C14 -1.21 -0.78 2.04; O15 -1.83 -1.21 2.92; C16 1.31 -1.56 0.28; O17 1.81 -2.71 0.62; Ru(s) -0.79 1.35 -1.55; Ru(s) 0.56 -1.02 -1.56; Ru(s) -2.07 -0.91 -0.76; Ru(s) 1.11 2.47 -0.01; Ru(s) 2.59 0.05 -0.04; Ru(s) 3.75 2.29 -0.93; Ru(s) 1.78 -3.42 -1.55; Ru(s) 3.84 -2.31 -0.10; H(l) 5.42 3.18 -0.20; H(l) -1.65 4.04 0.09; H(l) 4.27 -3.66 1.06"}}, "doubts": ["Some of these results are doubtful; see the notes after them."], "notes_on_the_results": {"doubts": ["Ru(tmm)(CO)3* has a ligand that touches its Ru only by another atom than the usual C, which is 2.76 Å away.", "On PET-MAD 10 of 64 starts of Ru(tmm)(CO)3* on the clean face broke up, so it may split as it lands. Its state is only the lowest that stayed whole."]}, "run_times": ["a search for a fragment's layers with the learned potential PET-MAD (140 atoms): 1,670 s on 16 vCPUs (AMD EPYC).", "anneals by molecular dynamics, and relaxations with a learned potential, and not DFT (120 atoms): 63 s on one shared H100.", "relaxations with a learned potential, and not DFT (120 atoms): 1 s on one shared H100.", "rev-vdW-DF2 relaxation of a slab in our DFT code, 4 runs (120 atoms): 158 to 213 s each on 16 vCPUs (AMD EPYC).", "rev-vdW-DF2 single point on a slab in our DFT code, with a search for lower electronic states, 4 runs (120 to 137 atoms): 68 to 1,142 s each on 16 vCPUs (AMD EPYC, Intel Xeon).", "a search for a fragment's poses with the learned potential PET-MAD (117 atoms): 899 s on 16 vCPUs (AMD EPYC).", "a search for a step's saddles with the learned potential PET-MAD, 3 runs (117 to 137 atoms): 1,086 to 2,816 s each on 16 vCPUs (AMD EPYC, Intel Xeon).", "a search for a fragment's poses among spectators with the learned potential PET-MAD (137 atoms): 1,499 s on 16 vCPUs (Intel Xeon).", "rev-vdW-DF2 search for a saddle and its ends in our DFT code, with the learned potential PET-MAD choosing the steps, 2 runs (137 atoms): 3,715 to 6,758 s each on 16 vCPUs (Intel Xeon).", "r²SCAN+rVV10 single point on a slab in our DFT code, with a search for lower electronic states, 2 runs (120 to 137 atoms): 395 to 482 s each on 16 vCPUs (AMD EPYC, Intel Xeon).", "optB88-vdW single point on a slab in our DFT code, with a search for lower electronic states, 2 runs (120 to 137 atoms): 85 to 164 s each on 16 vCPUs (AMD EPYC, Intel Xeon).", "RPBE single point on a slab in our DFT code, with a search for lower electronic states, 2 runs (120 to 137 atoms): 61 to 63 s each on 16 vCPUs (AMD EPYC).", "rev-vdW-DF2 force constants of an adsorbate by finite differences in our DFT code, 3 runs (137 atoms): 1,452 to 2,741 s each on 16 vCPUs (Intel Xeon)."]}